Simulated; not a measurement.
{"material": "amorphous Be₀.₇La₀.₃O₁.₁₅ on 4H-SiC", "family": "amorphous insulators on GaN and silicon carbide", "design": {"channel": "4H-SiC", "host": "Be", "guest": "La", "share": 0.3, "nitrogen": 0}, "what": "one cell of amorphous Be₀.₇La₀.₃O₁.₁₅", "formula": "Be42La18O69", "method": "Quenched from the melt with the learned potential PET-MAD, which also gave the vibrations, and relaxed with its cell in r²SCAN (our DFT code). The gap with vibrations is from one snapshot, so its difference from the gap at rest is noisy. A gap is at Γ. It passes over one filled level for every 20 anions, and up to as many empty ones that are spread over fewer than ten atoms. The optical permittivity is from r²SCAN in VASP.", "check_against_measurements": {"summary": "Barriers for holes were compared with 18 photoemission values from three groups, mostly of simple oxides on GaN. A change of insulator within one group's values was 0.63 eV off, against 1.03 eV for predicting no change, but among the metal oxides alone it was hardly better than predicting no change. Barriers for electrons failed the same check (1.6 eV off, no better than no change), and oxynitrides, the interface's own dipole and the other properties are unchecked.", "properties": {"barrier for holes": {"bar": "missed, with an error in a change of 0.63 eV, where 0.5 was allowed and predicting no change gives 1.03", "least_change_taken_as_resolved": "0.65 eV"}}, "failed": {"barrier for electrons": "an error in a change of 1.63 eV, against a bar of 0.50 and 1.60 for predicting no change"}}, "known_limit": "Against 12 measured cases on GaN and SiC, ten of this method's conduction edges were within about 0.8 eV, as often high as low. MgO's was about 3 eV too low, and that of an oxide of Al and Ti 1.5 eV too high. So a change in the barrier for electrons between insulators was no better than predicting none.", "caveats": ["By our own rule, a cell is partly crystallised if its cations' strongest Bragg peak is over half a perfect crystal's. Glassy ones have 0.15 to 0.4 of it, and some lie between.", "The hybrid's gaps of these glasses can miss those of real films by about 2 eV either way. Silica's is 9.9 eV against a measured 8.9 (Afanas'ev and Stesmans, 2000), and MgO's barriers on GaN are 2.3 eV for holes and 0.1 for electrons, against a measured 1.2 and 2.8 (Supardan and colleagues, 2019)."], "quench_ps": 13.8, "partly_crystallised": false, "density_g_cm3": 4.518, "optical_permittivity_zz": 3.464, "gap_ev": {"r2scan": 4.416, "hse06": 5.557, "dielectric_dependent_pbe0": 6.663, "dielectric_dependent_pbe0_with_vibrations": 6.74}, "cations": {"Be": {"anions_around": 3.548, "median_bond_angstrom": 1.6}, "La": {"anions_around": 7.778, "median_bond_angstrom": 2.541}}, "largest_force_left_ev_angstrom": 0.032, "structure_from_learned_potential": {"lattice_angstrom": [[11.353, 0.0, 0.0], [0.0, 11.353, 0.0], [0.0, 0.0, 11.353]], "sites_fractional": [["O", 0.1043, 0.7492, 0.0533], ["O", 0.1256, 0.3347, 0.95], ["Be", 0.8137, 0.9741, 0.8095], ["O", 0.725, 0.5499, 0.6228], ["O", 0.0514, 0.7964, 0.3038], ["Be", 0.8053, 0.8213, 0.4818], ["O", 0.3358, 0.0448, 0.6008], ["La", 0.8033, 0.3924, 0.4969], ["O", 0.2174, 0.4303, 0.3761], ["Be", 0.5163, 0.0079, 0.1478], ["O", 0.0634, 0.3718, 0.2098], ["Be", 0.7768, 0.1905, 0.7417], ["O", 0.4714, 0.0426, 0.7861], ["Be", 0.4751, 0.3416, 0.4515], ["O", 0.7109, 0.8232, 0.0291], ["Be", 0.05, 0.9233, 0.3738], ["O", 0.3845, 0.7177, 0.9865], ["Be", 0.8352, 0.5918, 0.3281], ["Be", 0.182, 0.8674, 0.0877], ["O", 0.3564, 0.7216, 0.5071], ["Be", 0.6121, 0.1994, 0.5695], ["Be", 0.3259, 0.0488, 0.0496], ["Be", 0.7991, 0.16, 0.9581], ["Be", 0.1351, 0.7324, 0.2074], ["O", 0.2173, 0.4559, 0.6074], ["O", 0.3578, 0.6046, 0.729], ["Be", 0.3646, 0.8127, 0.0927], ["O", 0.13, 0.9145, 0.4979], ["O", 0.508, 0.2874, 0.3235], ["Be", 0.9316, 0.3893, 0.7323], ["Be", 0.2508, 0.4121, 0.9215], ["O", 0.1413, 0.5953, 0.2373], ["O", 0.9702, 0.4818, 0.6121], ["O", 0.2953, 0.9183, 0.0058], ["O", 0.6076, 0.4095, 0.8343], ["O", 0.6339, 0.6778, 0.8667], ["La", 0.2285, 0.7469, 0.8341], ["O", 0.2932, 0.4681, 0.0399], ["Be", 0.4178, 0.9599, 0.6777], ["Be", 0.1871, 0.9983, 0.9444], ["Be", 0.6638, 0.866, 0.6599], ["La", 0.341, 0.6281, 0.3243], ["O", 0.9479, 0.4653, 0.8484], ["La", 0.0636, 0.5379, 0.0372], ["La", 0.8733, 0.6513, 0.7675], ["Be", 0.6117, 0.2097, 0.3588], ["Be", 0.0004, 0.137, 0.5975], ["O", 0.6951, 0.8988, 0.4271], ["O", 0.3554, 0.2728, 0.513], ["O", 0.487, 0.8685, 0.1313], ["O", 0.0297, 0.0531, 0.3178], ["O", 0.0984, 0.9822, 0.0574], ["O", 0.7583, 0.7809, 0.6138], ["La", 0.3574, 0.3415, 0.19], ["Be", 0.6089, 0.981, 0.4867], ["La", 0.6581, 0.8026, 0.2313], ["O", 0.3374, 0.3687, 0.8117], ["O", 0.7369, 0.2787, 0.9559], ["O", 0.5443, 0.6844, 0.371], ["O", 0.688, 0.9378, 0.773], ["La", 0.1116, 0.227, 0.3927], ["O", 0.9133, 0.8869, 0.8381], ["La", 0.0662, 0.1858, 0.0796], ["O", 0.6534, 0.1564, 0.6911], ["Be", 0.911, 0.7688, 0.291], ["Be", 0.6794, 0.6716, 0.5995], ["La", 0.2381, 0.1829, 0.747], ["O", 0.5946, 0.3276, 0.5378], ["Be", 0.7152, 0.6889, 0.9788], ["La", 0.679, 0.3748, 0.165], ["O", 0.2132, 0.1881, 0.2133], ["Be", 0.5944, 0.033, 0.7191], ["O", 0.8646, 0.6554, 0.9757], ["O", 0.9244, 0.2077, 0.51], ["O", 0.7383, 0.2537, 0.3253], ["O", 0.3935, 0.0761, 0.164], ["O", 0.0643, 0.321, 0.7247], ["O", 0.0516, 0.7256, 0.6829], ["O", 0.1437, 0.9683, 0.8198], ["La", 0.5277, 0.485, 0.6638], ["O", 0.5583, 0.9428, 0.6071], ["Be", 0.0161, 0.9556, 0.7772], ["Be", 0.5822, 0.5619, 0.3191], ["Be", 0.3989, 0.7177, 0.648], ["Be", 0.2193, 0.017, 0.5187], ["O", 0.9408, 0.4883, 0.3546], ["O", 0.3791, 0.8333, 0.726], ["O", 0.8291, 0.108, 0.8367], ["O", 0.9202, 0.9028, 0.4725], ["Be", 0.2715, 0.4922, 0.737], ["Be", 0.4908, 0.7171, 0.4886], ["O", 0.2569, 0.1264, 0.9615], ["Be", 0.074, 0.4032, 0.8408], ["O", 0.8725, 0.4552, 0.1223], ["O", 0.4243, 0.4731, 0.4699], ["Be", 0.0105, 0.9378, 0.5621], ["O", 0.1727, 0.5165, 0.8394], ["O", 0.5073, 0.3349, 0.0579], ["O", 0.8095, 0.3225, 0.7303], ["Be", 0.2998, 0.0928, 0.2628], ["Be", 0.3555, 0.139, 0.498], ["O", 0.2863, 0.0773, 0.3963], ["Be", 0.8187, 0.5882, 0.0989], ["O", 0.6013, 0.1148, 0.4619], ["O", 0.8572, 0.7028, 0.4159], ["La", 0.0565, 0.6742, 0.4992], ["O", 0.1371, 0.1369, 0.5716], ["La", 0.5232, 0.2211, 0.8981], ["La", 0.9159, 0.86, 0.0488], ["La", 0.5364, 0.863, 0.9152], ["Be", 0.692, 0.0583, 0.0999], ["La", 0.493, 0.5464, 0.9802], ["La", 0.825, 0.0586, 0.3461], ["O", 0.6381, 0.0277, 0.2205], ["Be", 0.2979, 0.4129, 0.4972], ["O", 0.8239, 0.0939, 0.0747], ["O", 0.8642, 0.664, 0.2069], ["Be", 0.0904, 0.4224, 0.6345], ["Be", 0.7332, 0.3609, 0.8462], ["O", 0.7102, 0.5187, 0.3328], ["O", 0.4896, 0.5205, 0.2246], ["O", 0.6782, 0.5888, 0.0796], ["Be", 0.1189, 0.4734, 0.2931], ["O", 0.5461, 0.6962, 0.6098], ["O", 0.9736, 0.0198, 0.6639], ["O", 0.261, 0.7998, 0.1927], ["O", 0.8475, 0.8838, 0.2402], ["O", 0.5838, 0.0591, 0.0149], ["Be", 0.9434, 0.4308, 0.2327]]}, "structure_after_r2scan": {"lattice_angstrom": [[11.234, -0.026, 0.076], [-0.026, 11.215, 0.11], [0.076, 0.11, 11.621]], "sites_fractional": [["O", 0.1077, 0.7524, 0.055], ["O", 0.1152, 0.3389, 0.9534], ["Be", 0.8337, 0.9799, 0.7902], ["O", 0.7202, 0.543, 0.6163], ["O", 0.052, 0.7932, 0.3046], ["Be", 0.8038, 0.8175, 0.4799], ["O", 0.3378, 0.0421, 0.601], ["La", 0.8035, 0.3897, 0.498], ["O", 0.204, 0.4392, 0.3894], ["Be", 0.5196, 0.0087, 0.1471], ["O", 0.0632, 0.3692, 0.2169], ["Be", 0.7804, 0.1951, 0.7343], ["O", 0.4787, 0.0452, 0.784], ["Be", 0.471, 0.3402, 0.4454], ["O", 0.7137, 0.8237, 0.034], ["Be", 0.047, 0.9203, 0.3849], ["O", 0.3931, 0.722, 0.9847], ["Be", 0.8292, 0.5903, 0.3255], ["Be", 0.1858, 0.8706, 0.0873], ["O", 0.3523, 0.7201, 0.5159], ["Be", 0.611, 0.1955, 0.563], ["Be", 0.3295, 0.0526, 0.0518], ["Be", 0.8029, 0.1629, 0.9478], ["Be", 0.1347, 0.7327, 0.2061], ["O", 0.2259, 0.4558, 0.615], ["O", 0.3619, 0.6045, 0.7388], ["Be", 0.3697, 0.8145, 0.0916], ["O", 0.1321, 0.9034, 0.4992], ["O", 0.5049, 0.2874, 0.3202], ["Be", 0.9297, 0.3962, 0.7271], ["Be", 0.2456, 0.4102, 0.9207], ["O", 0.1424, 0.5932, 0.2331], ["O", 0.9759, 0.483, 0.6075], ["O", 0.3002, 0.9208, 0.0051], ["O", 0.6029, 0.4137, 0.8287], ["O", 0.6558, 0.6846, 0.8655], ["La", 0.2429, 0.75, 0.8469], ["O", 0.2907, 0.4705, 0.032], ["Be", 0.4233, 0.9615, 0.679], ["Be", 0.1937, 0.0058, 0.9448], ["Be", 0.6704, 0.8677, 0.6585], ["La", 0.334, 0.6383, 0.3311], ["O", 0.9386, 0.4712, 0.841], ["La", 0.0632, 0.539, 0.0406], ["La", 0.8612, 0.6619, 0.7758], ["Be", 0.6098, 0.2098, 0.3576], ["Be", 0.993, 0.1137, 0.5926], ["O", 0.6923, 0.8962, 0.4277], ["O", 0.3494, 0.2719, 0.5097], ["O", 0.4911, 0.8684, 0.1301], ["O", 0.0302, 0.0526, 0.3231], ["O", 0.1042, 0.9875, 0.0576], ["O", 0.7571, 0.7768, 0.6102], ["La", 0.3515, 0.3548, 0.1901], ["Be", 0.6051, 0.9775, 0.4872], ["La", 0.6584, 0.8011, 0.2341], ["O", 0.3336, 0.367, 0.8143], ["O", 0.7336, 0.2798, 0.9464], ["O", 0.5386, 0.6857, 0.3756], ["O", 0.7012, 0.9402, 0.765], ["La", 0.1139, 0.2225, 0.3983], ["O", 0.9193, 0.8845, 0.8473], ["La", 0.064, 0.1871, 0.0886], ["O", 0.6602, 0.1575, 0.6799], ["Be", 0.9107, 0.7684, 0.29], ["Be", 0.6771, 0.6673, 0.5966], ["La", 0.2335, 0.1792, 0.7425], ["O", 0.5904, 0.3245, 0.529], ["Be", 0.7229, 0.6903, 0.9839], ["La", 0.6741, 0.3761, 0.1683], ["O", 0.2164, 0.1897, 0.2185], ["Be", 0.6028, 0.0351, 0.7161], ["O", 0.871, 0.656, 0.983], ["O", 0.9175, 0.1962, 0.5142], ["O", 0.7393, 0.2542, 0.3242], ["O", 0.3951, 0.0747, 0.1646], ["O", 0.0636, 0.3247, 0.7298], ["O", 0.0214, 0.7643, 0.6574], ["O", 0.1496, 0.9749, 0.8226], ["La", 0.5203, 0.4763, 0.656], ["O", 0.5622, 0.9426, 0.6098], ["Be", 0.024, 0.9452, 0.7792], ["Be", 0.572, 0.5601, 0.3252], ["Be", 0.3998, 0.7174, 0.6524], ["Be", 0.2188, 0.0072, 0.5211], ["O", 0.9406, 0.4881, 0.3521], ["O", 0.3835, 0.8339, 0.729], ["O", 0.8361, 0.1142, 0.8284], ["O", 0.9228, 0.8957, 0.4742], ["Be", 0.2716, 0.4925, 0.7435], ["Be", 0.4864, 0.7121, 0.4929], ["O", 0.2678, 0.1321, 0.9599], ["Be", 0.0657, 0.4075, 0.8428], ["O", 0.8726, 0.4525, 0.1265], ["O", 0.4229, 0.4734, 0.4622], ["Be", 0.0092, 0.8948, 0.5825], ["O", 0.1677, 0.521, 0.839], ["O", 0.504, 0.3403, 0.0584], ["O", 0.8066, 0.3295, 0.7237], ["Be", 0.3044, 0.0938, 0.2656], ["Be", 0.3555, 0.1357, 0.4974], ["O", 0.2904, 0.0735, 0.3978], ["Be", 0.8197, 0.5868, 0.1018], ["O", 0.5965, 0.1121, 0.4585], ["O", 0.8491, 0.7002, 0.4103], ["La", 0.0476, 0.6694, 0.4936], ["O", 0.1319, 0.1245, 0.5745], ["La", 0.5192, 0.2231, 0.9015], ["La", 0.9182, 0.865, 0.0508], ["La", 0.55, 0.8707, 0.9167], ["Be", 0.6986, 0.0607, 0.098], ["La", 0.4977, 0.5453, 0.9712], ["La", 0.8237, 0.0562, 0.3527], ["O", 0.6417, 0.0297, 0.2164], ["Be", 0.2943, 0.4159, 0.498], ["O", 0.83, 0.0971, 0.0644], ["O", 0.8612, 0.6639, 0.207], ["Be", 0.096, 0.4238, 0.6383], ["Be", 0.7319, 0.365, 0.8397], ["O", 0.703, 0.518, 0.3318], ["O", 0.4807, 0.5287, 0.2275], ["O", 0.6785, 0.5849, 0.0766], ["Be", 0.1081, 0.4762, 0.3005], ["O", 0.543, 0.6904, 0.6101], ["O", 0.9641, 0.001, 0.6694], ["O", 0.2633, 0.8011, 0.1898], ["O", 0.8488, 0.8854, 0.2409], ["O", 0.5885, 0.0615, 0.0151], ["Be", 0.9403, 0.4257, 0.2353]]}, "run_times": ["r²SCAN and HSE06 on the channel's crystal in our DFT code (8 atoms): 8 s on 16 vCPUs (Intel Xeon).", "melt, quench and vibrations of the glass with PET-MAD, 6 runs (129 atoms): 2,774 to 3,009 s each on 4 vCPUs (AMD EPYC).", "r²SCAN relaxation of the glass in our DFT code, 6 runs (129 atoms): 213 to 464 s each on 16 vCPUs (AMD EPYC, Intel Xeon).", "levels of the glass in our DFT code, once with HSE06 and twice with dielectric-dependent PBE0, 6 runs (129 atoms): 229 to 921 s each on 16 vCPUs (AMD EPYC, Intel Xeon).", "melt and quench of the insulator on the channel with PET-MAD, 10 runs (294 atoms): 1,230 to 1,752 s each on 16 vCPUs (AMD EPYC, Intel Xeon).", "r²SCAN relaxation of the stack in our DFT code, 10 runs (390 atoms): 127 to 499 s each on 16 vCPUs (AMD EPYC, Intel Xeon)."]}